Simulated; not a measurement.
{"series": "Responses to fields and strains: AlN with 4 X on cation sites and 4 Zr on cation sites, in a cell of 48 formula units, as a film at -3% strain", "what_changes": "the element X", "about": "These values are gathered from the members' own records, and the series may have further members that aren't given here. A pair of members is compared in the methods that have both. The methods disagree on it if two put it in opposite orders, each by more than any stated margin, and it's otherwise too close to tell if one is within that margin. Signs are counted likewise. A percentage is null where the mean size is within the margin. Agreement between methods doesn't show that they're right.", "quantities": [{"quantity": "the wurtzite phase's static permittivity along c", "methods_and_checks": ["DFT, for one domain at 0 K, from structures that the learned potential PET-MAD proposed. Each functional has its own relaxations. Against measurements, the static permittivity of stress-free cells in r²SCAN+rVV10 had errors of −35 to +15% (9 values) in AlN and its alloys."], "members": [{"member": "Mg", "r²SCAN+rVV10": 10.3, "r²SCAN": 10.35, "PBEsol": 11.03, "LDA": 10.77}, {"member": "Ca", "r²SCAN+rVV10": 10.59, "r²SCAN": 10.64, "PBEsol": 11.32, "LDA": 11.06}, {"member": "Zn", "r²SCAN+rVV10": 10.85, "r²SCAN": 10.92, "PBEsol": 11.62, "LDA": 11.33}], "agreement": {"margin": 0.05, "all methods": {"on_each_member's_sign": {"agree": 3, "disagree": 0}, "on_each_pair's_order": {"agree": 3, "disagree": 0}}, "r²SCAN against r²SCAN+rVV10": {"on_each_member's_sign": {"agree": 3, "disagree": 0}, "on_each_pair's_order": {"agree": 3, "disagree": 0}, "mean_difference": 0.0567, "mean_absolute_difference_as_percent_of_the_mean_size": 0.5, "mean_absolute_difference_in_changes_between_members_as_percent_of_their_mean_size": 3.6}, "PBEsol against r²SCAN+rVV10": {"on_each_member's_sign": {"agree": 3, "disagree": 0}, "on_each_pair's_order": {"agree": 3, "disagree": 0}, "mean_difference": 0.743, "mean_absolute_difference_as_percent_of_the_mean_size": 7.0, "mean_absolute_difference_in_changes_between_members_as_percent_of_their_mean_size": 7.3}, "LDA against r²SCAN+rVV10": {"on_each_member's_sign": {"agree": 3, "disagree": 0}, "on_each_pair's_order": {"agree": 3, "disagree": 0}, "mean_difference": 0.473, "mean_absolute_difference_as_percent_of_the_mean_size": 4.5, "mean_absolute_difference_in_changes_between_members_as_percent_of_their_mean_size": 1.8}}}, {"quantity": "the wurtzite phase's e33, in C/m²", "methods_and_checks": ["DFT, for one domain at 0 K, from structures that the learned potential PET-MAD proposed. Each functional has its own relaxations. Against measurements, the constants e of stress-free cells in r²SCAN+rVV10 had errors of −13 to +24% (14 values) in AlN and its alloys."], "members": [{"member": "Mg", "r²SCAN+rVV10": 1.29, "r²SCAN": 1.25, "PBEsol": 1.36, "LDA": 1.43}, {"member": "Ca", "r²SCAN+rVV10": 1.06, "r²SCAN": 1.01, "PBEsol": 1.12, "LDA": 1.19}, {"member": "Zn", "r²SCAN+rVV10": 1.23, "r²SCAN": 1.18, "PBEsol": 1.31, "LDA": 1.38}], "agreement": {"margin": 0.015, "all methods": {"on_each_member's_sign": {"agree": 3, "disagree": 0}, "on_each_pair's_order": {"agree": 3, "disagree": 0}}, "r²SCAN against r²SCAN+rVV10": {"on_each_member's_sign": {"agree": 3, "disagree": 0}, "on_each_pair's_order": {"agree": 3, "disagree": 0}, "mean_difference": -0.0467, "mean_absolute_difference_as_percent_of_the_mean_size": 3.9, "mean_absolute_difference_in_changes_between_members_as_percent_of_their_mean_size": 4.3}, "PBEsol against r²SCAN+rVV10": {"on_each_member's_sign": {"agree": 3, "disagree": 0}, "on_each_pair's_order": {"agree": 3, "disagree": 0}, "mean_difference": 0.07, "mean_absolute_difference_as_percent_of_the_mean_size": 5.9, "mean_absolute_difference_in_changes_between_members_as_percent_of_their_mean_size": 8.7}, "LDA against r²SCAN+rVV10": {"on_each_member's_sign": {"agree": 3, "disagree": 0}, "on_each_pair's_order": {"agree": 3, "disagree": 0}, "mean_difference": 0.14, "mean_absolute_difference_as_percent_of_the_mean_size": 11.7, "mean_absolute_difference_in_changes_between_members_as_percent_of_their_mean_size": 8.7}}}, {"quantity": "the wurtzite phase's d33 with its plane clamped, in pm/V", "methods_and_checks": ["DFT, for one domain at 0 K, from structures that the learned potential PET-MAD proposed. Each functional has its own relaxations. Against measurements, the constants d of stress-free cells in r²SCAN+rVV10 had errors of −22 to +28% (9 values) in AlN and its alloys."], "members": [{"member": "Mg", "r²SCAN+rVV10": 3.36, "r²SCAN": 3.25, "PBEsol": 3.81, "LDA": 3.84}, {"member": "Ca", "r²SCAN+rVV10": 2.93, "r²SCAN": 2.82, "PBEsol": 3.34, "LDA": 3.4}, {"member": "Zn", "r²SCAN+rVV10": 3.07, "r²SCAN": 2.96, "PBEsol": 3.51, "LDA": 3.54}], "agreement": {"margin": 0.05, "all methods": {"on_each_member's_sign": {"agree": 3, "disagree": 0}, "on_each_pair's_order": {"agree": 3, "disagree": 0}}, "r²SCAN against r²SCAN+rVV10": {"on_each_member's_sign": {"agree": 3, "disagree": 0}, "on_each_pair's_order": {"agree": 3, "disagree": 0}, "mean_difference": -0.11, "mean_absolute_difference_as_percent_of_the_mean_size": 3.5, "mean_absolute_difference_in_changes_between_members_as_percent_of_their_mean_size": 0.0}, "PBEsol against r²SCAN+rVV10": {"on_each_member's_sign": {"agree": 3, "disagree": 0}, "on_each_pair's_order": {"agree": 3, "disagree": 0}, "mean_difference": 0.433, "mean_absolute_difference_as_percent_of_the_mean_size": 13.9, "mean_absolute_difference_in_changes_between_members_as_percent_of_their_mean_size": 9.3}, "LDA against r²SCAN+rVV10": {"on_each_member's_sign": {"agree": 3, "disagree": 0}, "on_each_pair's_order": {"agree": 3, "disagree": 0}, "mean_difference": 0.473, "mean_absolute_difference_as_percent_of_the_mean_size": 15.2, "mean_absolute_difference_in_changes_between_members_as_percent_of_their_mean_size": 2.3}}}, {"quantity": "the wurtzite phase's thickness coupling kt², in %", "methods_and_checks": ["DFT, for one domain at 0 K, from structures that the learned potential PET-MAD proposed. Each functional has its own relaxations. Against measurements, the coupling of stress-free cells in r²SCAN+rVV10 had errors of −4 to +94% (7 values) in AlN and its alloys."], "members": [{"member": "Mg", "r²SCAN+rVV10": 4.6, "r²SCAN": 4.2, "PBEsol": 5.0, "LDA": 5.5}, {"member": "Ca", "r²SCAN+rVV10": 3.2, "r²SCAN": 2.9, "PBEsol": 3.6, "LDA": 4.0}, {"member": "Zn", "r²SCAN+rVV10": 3.8, "r²SCAN": 3.5, "PBEsol": 4.3, "LDA": 4.7}], "agreement": {"margin": 0.15, "all methods": {"on_each_member's_sign": {"agree": 3, "disagree": 0}, "on_each_pair's_order": {"agree": 3, "disagree": 0}}, "r²SCAN against r²SCAN+rVV10": {"on_each_member's_sign": {"agree": 3, "disagree": 0}, "on_each_pair's_order": {"agree": 3, "disagree": 0}, "mean_difference": -0.333, "mean_absolute_difference_as_percent_of_the_mean_size": 8.6, "mean_absolute_difference_in_changes_between_members_as_percent_of_their_mean_size": 7.1}, "PBEsol against r²SCAN+rVV10": {"on_each_member's_sign": {"agree": 3, "disagree": 0}, "on_each_pair's_order": {"agree": 3, "disagree": 0}, "mean_difference": 0.433, "mean_absolute_difference_as_percent_of_the_mean_size": 11.2, "mean_absolute_difference_in_changes_between_members_as_percent_of_their_mean_size": 7.1}, "LDA against r²SCAN+rVV10": {"on_each_member's_sign": {"agree": 3, "disagree": 0}, "on_each_pair's_order": {"agree": 3, "disagree": 0}, "mean_difference": 0.867, "mean_absolute_difference_as_percent_of_the_mean_size": 22.4, "mean_absolute_difference_in_changes_between_members_as_percent_of_their_mean_size": 7.1}}}, {"quantity": "the wurtzite phase's C33, in GPa", "methods_and_checks": ["DFT, for one domain at 0 K, from structures that the learned potential PET-MAD proposed. Each functional has its own relaxations. Against measurements, the stiffness of stress-free cells in r²SCAN+rVV10 had errors of −16 to +14% (19 values) in AlN and its alloys."], "members": [{"member": "Mg", "r²SCAN+rVV10": 385.0, "r²SCAN": 384.0, "PBEsol": 357.0, "LDA": 373.0}, {"member": "Ca", "r²SCAN+rVV10": 361.0, "r²SCAN": 360.0, "PBEsol": 336.0, "LDA": 351.0}, {"member": "Zn", "r²SCAN+rVV10": 401.0, "r²SCAN": 399.0, "PBEsol": 372.0, "LDA": 391.0}], "agreement": {"margin": 1.5, "all methods": {"on_each_member's_sign": {"agree": 3, "disagree": 0}, "on_each_pair's_order": {"agree": 3, "disagree": 0}}, "r²SCAN against r²SCAN+rVV10": {"on_each_member's_sign": {"agree": 3, "disagree": 0}, "on_each_pair's_order": {"agree": 3, "disagree": 0}, "mean_difference": -1.33, "mean_absolute_difference_as_percent_of_the_mean_size": 0.3, "mean_absolute_difference_in_changes_between_members_as_percent_of_their_mean_size": 2.5}, "PBEsol against r²SCAN+rVV10": {"on_each_member's_sign": {"agree": 3, "disagree": 0}, "on_each_pair's_order": {"agree": 3, "disagree": 0}, "mean_difference": -27.3, "mean_absolute_difference_as_percent_of_the_mean_size": 7.1, "mean_absolute_difference_in_changes_between_members_as_percent_of_their_mean_size": 10.0}, "LDA against r²SCAN+rVV10": {"on_each_member's_sign": {"agree": 3, "disagree": 0}, "on_each_pair's_order": {"agree": 3, "disagree": 0}, "mean_difference": -10.7, "mean_absolute_difference_as_percent_of_the_mean_size": 2.8, "mean_absolute_difference_in_changes_between_members_as_percent_of_their_mean_size": 5.0}}}]}